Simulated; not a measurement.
{"formula": "LaPt", "space_group": "Cmcm", "property": "surface energy and work function", "of": {"face": "(0 0 1)", "termination": "half a plane of LaPt, with LaPt at 2.27 Å beneath it as cut"}, "method": {"name": "r²SCAN on a slab", "program": "dft", "known_error": "In our r²SCAN tests, work functions were 0.2 eV too low on average and up to 0.7 (37 faces of 16 crystals), and five elements' mean surface energies within 21% of measurement; compounds' are untested."}, "notes": ["The surface stress is rough: in our test on one face of a metal, it went from 0.8 to 1.9 N/m with the mesh and the thickness.", "The cut leaves half of one plane on each side, and a face that ends in a whole plane can have very different values.", "The cut breaks 22.4 La–Pt (3.06 to 3.23 Å), 18.0 La–La (3.78 to 3.99 Å) and 4.5 Pt–Pt (3.06 Å) bonds per nm², for the two new faces together.", "The slab is bare and stoichiometric. A learned potential (PET-OMat) chose its cut and starting positions, from which r²SCAN relaxed it. A reconstruction may have been missed, and no other thickness was tried.", "The values leave out spin–orbit coupling."], "structure": {"cell": {"a": 3.987, "b": 11.176, "c": 4.541}, "sites": [["La", "4c", 0, 0.1352, 0.25], ["Pt", "4c", 0, 0.4081, 0.25]], "relaxed_in": "r²SCAN", "starting_structure": "a calculated one from the Materials Project", "slab": {"atoms": 24, "thickness_A": 13.6, "surface_cell": {"a": 5.93, "b": 7.97, "gamma": 70.4}}}, "values": {"surface_energy_J_per_m2": 1.18, "work_function_eV": 2.78, "tensile_surface_stress_averaged_over_directions_N_per_m": 0.9, "outer_atoms_move_out_from_slab_middle_A": {"La": -0.28, "Pt": -0.28}}, "ground_state": {"method": "r²SCAN", "program": "dft", "energy_above_hull_meV_per_atom": 0, "magnetic_order": "none"}, "notes_on_the_results": {"notes": ["Another cut of this face gives 1.11 J/m²."]}, "run_times": {"this_property": ["The learned potential PET-OMat, first guess at the structure, which DFT may not use (4 atoms): 9 s on 4 vCPUs (AMD EPYC).", "The learned potential PET-OMat, screening and relaxations of candidate slabs, 3 runs (at most 112 atoms): from 23 s (1 face) to 1.9 min (13 faces) on 16 vCPUs, summing to 2.8 min.", "r²SCAN relaxation in a fixed cell, 6 runs (cell with vacuum): from 16 s (12 atoms, 80 k-points, 4 steps) to 92 s (24 atoms, 35 k-points, 4 steps) on 16 vCPUs, summing to 4.2 min.", "r²SCAN single point, 7 runs: from 15 s (8 atoms, 1,050 k-points) to 2.6 min (24 atoms, 70 k-points, cell with vacuum) on 16 vCPUs, summing to 5.6 min.", "r²SCAN single point, 3 runs (4 atoms): from 22 s (2,940 k-points) to 40 s (2,016 k-points) on 4 vCPUs (AMD EPYC), summing to 92 s.", "Together these used 3.5 vCPU-hours.", "These runs were for 6 cuts of its faces together."]}}